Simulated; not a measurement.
{"formula": "EuZn2As2", "space_group": "P-3m1", "property": "relaxed structure and formation energy", "method": {"name": "r²SCAN", "program": "dft", "known_error": "On compounds other than oxides and halides in our tests, it missed measured formation enthalpies by 0.06 eV per atom and volumes by 1.6% on average. Its competing phases and elements may have used any of our builds. Put on one zero, their energies agreed within 0.13 meV per atom in nine of ten, but about one magnetic run in fifty ended in another state."}, "notes": ["A learned potential took the relaxation's first steps, and DFT finished it. No distortion of lower symmetry was looked for, except any that an order of spins or orbitals brings, so the crystal may be unstable against one.", "The hull is built from a list of measured and predicted phases of these elements, in the same method. Most of those were relaxed by a learned potential and then loosely by DFT, which in a few left the potential's cell as it was.", "The states at the Fermi level are averaged over about 0.1 eV.", "r²SCAN can make the volume of a compound of divalent Eu 5% too small.", "r²SCAN can choose the wrong magnetic order in a metal."], "caution": "Some of these results are doubtful; see the notes after them.", "values": {"formation_energy_eV_per_atom": -0.823, "energy_above_hull_meV_per_atom": 0, "cohesive_energy_eV_per_atom": 3.0, "band_gap_eV": 0.0, "states_at_fermi_level_per_eV_per_atom": 0.09, "unenhanced_sommerfeld_coefficient_mJ_per_K2_per_mol_of_atoms": 0.22, "density_g_per_cm3": 6.64, "volume_Å3_per_atom": 21.65, "magnetic_order": "ferromagnetic", "kind_of_order_is_decided_in_this_method": false, "net_moment_μB_per_formula_unit": 6.99, "dimensions_of_bonding": 3, "is_polar": false, "nearest_neighbours_Å": {"Zn–As": 2.53, "Eu–As": 3.07}, "neighbours": {"Eu": "6 As at 3.07 Å and 6 Zn at 3.55 Å [EuAs₆ octahedron, angles 86 to 94°]", "Zn": "4 As (3 at 2.53 and 1 at 2.59 Å), 3 Zn at 3.07 Å and 3 Eu at 3.55 Å [ZnAs₄ tetrahedron, angles 106 to 112°]", "As": "4 Zn (3 at 2.53 and 1 at 2.59 Å) and 3 Eu at 3.07 Å"}, "lowest_mixture_of_other_formulas": [{"formula": "Eu2Zn2As3", "space_group": "C2/m", "share_of_atoms": 0.688, "formation_energy_eV_per_atom": -0.979, "structure_is_from": "the Materials Project"}, {"formula": "Zn3As2", "space_group": "I4_1/acd", "share_of_atoms": 0.263, "formation_energy_eV_per_atom": -0.221, "structure_is_from": "the Materials Project"}, {"formula": "Eu4Zn51", "space_group": "R-3", "share_of_atoms": 0.049, "formation_energy_eV_per_atom": -0.227, "structure_is_from": "the Materials Project"}], "energy_above_that_mixture_meV_per_atom": -80}, "measured": ["The measured band gap is about 1.12 eV, a direct gap, at 300 K, by infrared reflectivity and transmission, on a single crystal, taken here to be of the form with space group P-3m1 (Liao et al., arXiv:2412.12728, 2024).", "The measured magnetic order is antiferromagnetic, in an A-type pattern, at 4 K, by neutron diffraction, on a single crystal (Blawat et al., arXiv:2202.05884, 2022).", "The measured Néel temperature is 19.2 K, by magnetic susceptibility and heat capacity, on a single crystal (Bukowski et al., Scientific Reports, 2022).", "The measured direction of the moments is in the basal plane, at 4 K, by neutron diffraction, on a single crystal (Blawat et al., arXiv:2202.05884, 2022).", "The measured Weiss temperature is 25.1 K, along c, from the magnetic susceptibility, on a single crystal (Blawat et al., arXiv:2202.05884, 2022).", "The measured Weiss temperature is 23.8 K, in the basal plane, from the magnetic susceptibility, on a single crystal (Bukowski et al., Scientific Reports, 2022).", "The measured valence of the f ion is 2.00, at room temperature, by Mössbauer spectroscopy (Bukowski et al., Scientific Reports, 2022).", "The measured effective moment of the f ion is 7.9 μB, in the basal plane, fitted from 110 to 300 K, from the magnetic susceptibility, on a single crystal (Bukowski et al., Scientific Reports, 2022).", "The measured hyperfine field of its Eu atoms is 28.2 T, at 4.2 K, by Mössbauer spectroscopy (Bukowski et al., Scientific Reports, 2022).", "A measured gap includes the effects of vibrations and of spin–orbit coupling, which usually narrow it, and an optical one is lower again by the exciton's binding. Where the gap is indirect, a value that isn't said to be direct or indirect may be the lowest direct gap.", "A real order can be non-collinear, or repeat over a longer distance than any of the few arrangements that are calculated.", "Measured: band gap 1.12 eV (single crystal, 300 K, absorption edge in infrared reflectivity and transmission).", "Measured: saturation moment per atom 1.4 μB (trigonal, single crystal, 2 K, VSM magnetization)."], "structure": {"cell": {"a": 4.205, "c": 7.07}, "sites": [["Eu", "1a", 0, 0, 0], ["Zn", "2d", "1/3", "2/3", 0.3673], ["As", "2d", "1/3", "2/3", 0.7334]], "relaxed_in": "r²SCAN", "before_relaxation": {"source": "a calculated one from the Materials Project", "space_group": "P-3m1", "cell": {"a": 4.207, "c": 7.088}, "sites": [["Eu", "1a", 0, 0, 0], ["Zn", "2d", "1/3", "2/3", 0.3675], ["As", "2d", "1/3", "2/3", 0.7331]]}}, "notes_on_the_results": {"notes": ["Through its 6 As, Eu shares edges with 6 Eu and 6 Zn, and corners with 12 Zn. Through its 4 As, Zn shares edges with 3 Eu and 3 Zn, and corners with 6 Eu and 6 Zn (Zn–As–Zn 112°).", "The formation energy is relative to distorted bcc Eu (antiferromagnetic in r²SCAN), hcp Zn and black As (not its usual form).", "Learned potentials relaxed some other structures of this formula and put them higher, and DFT didn't calculate them, so one may still be lower. The nearest is in space group Pnma, and is estimated to lie about 55 meV per atom higher.", "The relaxed crystal is itself among the listed phases, one from the Materials Project, and the Materials Project or the COD lists a sample in its space group.", "The magnetic order is undecided, since the lowest states are too close to rank with confidence.", "It has no gap, as the valence and conduction bands overlap, by at least 0.27 eV. r²SCAN puts europium's filled 4f states too high, which often closes a gap, and then makes its magnetic order unreliable. In that functional the crystal's electrons nearly fill whole bands, so the real one may well be a semiconductor."]}, "run_times": {"relaxation_and_ground_state": ["r²SCAN single point, 6 runs (spin-polarised): from 8 s (5 atoms, 108 k-points) to 26 s (5 atoms, 1,176 k-points) on 4 vCPUs (AMD EPYC), summing to 97 s.", "r²SCAN single point, 6 runs (spin-polarised): from 7 s (10 atoms, 288 k-points, light settings) to 22 s (20 atoms, 144 k-points, light settings) on 16 vCPUs (AMD EPYC), summing to 84 s.", "r²SCAN relaxation (5 atoms, 450 k-points, spin-polarised, 6 steps): 10 s on 16 vCPUs (AMD EPYC).", "r²SCAN single point with band energies, 2 runs (5 atoms, 1,176 k-points, spin-polarised): 14 s (bands at 231 k-points) and 21 s (bands at 823 k-points) on 16 vCPUs (AMD EPYC).", "r²SCAN single point with band energies (5 atoms, 1,176 k-points, bands at 12 k-points, spin-polarised): 19 s on 4 vCPUs (AMD EPYC).", "Together these used 42 vCPU-minutes."]}}